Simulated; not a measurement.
{"formula": "ZnF3", "space_group": "Pm-3m", "property": "plasma frequency and Fermi velocity", "method": {"name": "r²SCAN", "program": "The DFT code and BoltzTraP2 26.3.1", "known_error": "In our tests on 28 metals, its plasma frequencies missed the measured ones by 13% in the median and were mostly too high, most of all in the magnets Fe and FeSn, at 1.7 and 2.6 times the measured."}, "notes": ["BoltzTraP2 interpolated the bands from 140 irreducible k-points. The sums over the Fermi surface are at 300 K, without spin–orbit coupling. The plasma frequency is Drude's, unscreened. All electrons are taken to have one mean free path λ, which isn't calculated. Correlations that make electrons heavier are left out."], "caution": "The crystal's structure or ground state is in some doubt; see the notes after the results.", "values": {"plasma_frequency_eV": 3.52, "rms_fermi_velocity_1e5_m_per_s": 4.18, "resistivity_times_mean_free_path_1e-16_ohm_m2": 16.7}, "structure": {"cell": {"a": 3.795}, "sites": [["Zn", "1a", 0, 0, 0], ["F", "3d", 0.5, 0, 0]], "relaxed_in": "r²SCAN", "starting_structure": "a calculated one from the Alexandria database"}, "ground_state": {"method": "r²SCAN", "program": "dft", "energy_above_hull_meV_per_atom": 117, "magnetic_order": "none"}, "notes_on_the_results": {"notes": ["On their own k-mesh, these sums have 0.37 states per eV and atom at the Fermi level.", "The remaining notes are on the crystal's structure and ground state.", "By the formula's charges, its anions' p bands have holes, which r²SCAN tends to spread too far. A real crystal would probably trap those, on single anions or between two, and so have a gap."]}, "run_times": {"this_property": ["r²SCAN single point with band energies, 3 runs (4 atoms, 864 k-points): from 5 s (bands at 60 k-points) to 11 s (bands at 320 k-points) on 4 vCPUs (Intel Xeon), summing to 22 s.", "BoltzTraP2, band interpolation and Boltzmann transport, 2 runs (4 atoms, 5 bands): 3 s (60 irreducible k-points) and 3 s (140 irreducible k-points) on 4 vCPUs (Intel Xeon).", "Together these used 1.9 vCPU-minutes."]}}